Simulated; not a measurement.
{"formula": "V2AlC", "space_group": "P6_3/mmc", "property": "relaxed structure and ground state", "method": {"name": "rVV10", "program": "VASP 6.6.1", "in_general": "The crystal is relaxed with density functional theory in VASP, a plane-wave PAW code, using rVV10, a nonlocal van der Waals functional, with spin. DFT starts from a learned potential's guess (PET-MAD or PET-OMat) where that lies near the starting structure, and from the starting structure too where the guess goes far. A few collinear magnetic orders are tried wherever a moment survives, and the relaxation keeps the starting symmetry unless such an order lowers it. All this is at 0 K, for perfectly ordered crystals, without zero-point energy, spin–orbit coupling or a Hubbard U. VASP gives the energies, forces and stresses, and our own optimiser moves the atoms and the cell, with the stress corrected for the finite cutoff."}, "structure": {"cell": {"a": 2.913, "c": 13.165}, "sites": [["V", "4f", "1/3", "2/3", 0.5861], ["Al", "2c", "1/3", "2/3", 0.25], ["C", "2a", 0, 0, 0]], "relaxed_in": "rVV10", "starting_structure": "a calculated one from the Materials Project", "before_relaxation": {"space_group": "P6_3/mmc", "cell": {"a": 2.888, "c": 13.105}, "sites": [["V", "4f", "1/3", "2/3", 0.5864], ["Al", "2c", "1/3", "2/3", 0.25], ["C", "2a", 0, 0, 0]]}}, "values": {"volume_Å3_per_atom": 12.09, "density_g_per_cm3": 4.84, "formation_energy_eV_per_atom": -0.463, "band_gap_eV": 0.0, "magnetic_order": "none"}, "notes_on_the_results": {"notes": ["Relaxed V₂AlC: space group P6_3/mmc, 8 atoms in the primitive cell, 12.09 Å³ per atom, 4.84 g/cm³", "Neighbours: V has 3 C at 2.03 Å, 3 Al at 2.74 Å and 9 V (3 at 2.82 and 6 at 2.91 Å). Al has 6 V at 2.74 Å and 6 Al at 2.91 Å [anticuboctahedron]. C has 6 V at 2.03 Å [CV₆ octahedron].", "Formation energy: −0.463 eV per atom, from bcc V (space group Im-3m), fcc Al (space group Fm-3m) and graphite (space group P6_3/mmc).", "Magnetism: no moments. No lower state came from starting with parallel or opposed spins.", "Band gap (rVV10): none, so it is a metal. The density of states at the Fermi level, averaged over about 0.1 eV, is 0.62 per eV per atom."]}, "run_times": {"this_calculation": ["VASP, rVV10 single point, 10 runs (8 atoms): from 34 s (363 k-points, light settings) to 83 s (363 k-points, spin-polarised, light settings) on 16 vCPUs, summing to 9.6 min.", "VASP, rVV10 single point, 2 runs (16 atoms, 216 k-points, spin-polarised, light settings): 2.0 to 2.3 min each on 32 vCPUs (AMD EPYC).", "The learned potential PET-OMat, finite-difference Hessian to precondition DFT's relaxation (8 atoms): 15 s on 4 vCPUs (AMD EPYC).", "VASP, rVV10 relaxation (8 atoms, 300 k-points, 3 steps): 2.4 min on 16 vCPUs (Intel Xeon).", "VASP, rVV10 single point with band energies (8 atoms, 588 k-points, bands at 111 k-points): 97 s on 16 vCPUs (AMD EPYC).", "Together these used 6.0 vCPU-hours."]}}